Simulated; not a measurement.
{"formula": "Sr5In3", "space_group": "I4/mcm", "property": "pair of antisites", "of": {"defect": "In and Sr on each other's sites", "charge": 0}, "method": {"name": "r²SCAN supercell, relaxed in a fixed cell", "program": "dft", "known_error": "It wasn't checked against measurement; in our tests larger cells changed it by up to 0.52 eV, and may change it by more where the two atoms aren't neighbours or leave their sites."}, "notes": ["An element's sites are numbered in the order in which the structure lists them."], "caution": "The crystal's structure or ground state is in some doubt; see the notes after the results.", "values": {"energy_to_exchange_two_nearby_atoms_eV": null}, "structure": {"cell": {"a": 8.778, "c": 16.511}, "sites": [["Sr", "4c", 0, 0, 0], ["Sr", "16l", 0.1772, 0.6772, 0.1446], ["In", "4a", 0, 0, 0.25], ["In", "8h", 0.3865, 0.8865, 0]], "relaxed_in": "r²SCAN", "starting_structure": "a measured one from the Crystallography Open Database"}, "ground_state": {"method": "r²SCAN", "program": "dft", "energy_above_hull_meV_per_atom": 9, "magnetic_order": "ferromagnetic", "kind_of_order_is_decided_in_this_method": false}, "notes_on_the_results": {"notes": ["Its energy isn't settled. One Sr lies 8.5 Å away, about as far as the supercell reaches, yet its bond to one In, which is 6.9 Å from the defect, goes from 4.13 to 3.85 Å. So the distortion may be that of the defect and its copies together, and a lone one's may differ. In a supercell of 48 atoms that repeats every 10.3 Å, the calculation gave 1.18 eV for the exchange of In2–Sr1 (3.54 Å). The cell's net moment changed by −0.43 μB. A lone swap's energy in this crystal may be very different, so nothing here counts as a value. A learned potential (PET-OMat) gave DFT its first guess. In2–Sr2 (3.54 Å), In2–Sr2 (3.53 Å) and In1–Sr2 (3.67 Å) don't count, since on relaxing one of the two atoms goes back to its own site.", "The remaining notes are on the crystal's structure and ground state.", "The magnetic order is undecided, since a rougher run with opposed spins, which are slight within the atomic spheres, ended near or below parallel spins and wasn't followed up. DFT often gives a metal weak moments that the real one lacks, so this one's may not be real."]}, "run_times": {"this_property": ["The learned potential PET-OMat, relaxations of a supercell with an antisite pair, 2 runs (48 atoms): 45 s (5 defect positions) and 70 s (4 defect positions) on 16 vCPUs (Intel Xeon).", "r²SCAN relaxation in a fixed cell, 10 runs (48 atoms, 9 k-points, spin-polarised): from 4.7 min (6 steps) to 43 min (18 steps) on 16 vCPUs, summing to 1.9 h.", "r²SCAN single point, 4 runs (spin-polarised): from 1.9 min (16 atoms, 240 k-points) to 57 min (48 atoms, 80 k-points) on 16 vCPUs (Intel Xeon), summing to 2.2 h.", "r²SCAN single point (16 atoms, 3×3×3 k-mesh, spin-polarised): 55 s on 4 vCPUs (Intel Xeon).", "Together these used 66 vCPU-hours.", "Its runs, timed or not, include those on the perfect crystal."]}}